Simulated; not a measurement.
{"formula": "MgZn3O4", "space_group": "Pmn2_1", "property": "point defect", "of": {"defect": "N on O's site", "site": ["O", "2a", 0, 0.1657, 0.6195]}, "method": {"name": "r²SCAN supercell at one k-point, searched from several starting structures in PBEsol, corrected for its size, and set against HSE06's band edges", "program": "VASP 6.6.1, with our DFT code for the band edges and the permittivity, and pydefect 0.10.1 for the correction", "known_error": "Twenty-four acceptors' levels were 0.26 eV from measured ones on average, and mostly too deep; formation energies were 0.5 eV off for Schottky and Frenkel pairs, nearly all in halides, and a like calculation of neutral oxygen vacancies was 0.8 eV off."}, "notes": ["Charges from +1 to −1 were calculated, in a supercell of 64 atoms whose images lie 10.0 Å apart. There, at one mean-value k-point, away from Γ, VASP relaxed nine defect structures with PBEsol, and then, with r²SCAN, the best at each charge that the defect held. A relaxation stops, often at its first step in the second functional, once it is predicted to gain under 4 meV more in the first or 8 meV in the second, and that gain is counted. One that runs out of steps may have up to 50 meV left. The size correction (after Kumagai and Oba) uses a static permittivity of 7.6 to 8.5 by axis. Of three sites it is on the one that is lowest at a charge of −1, by 0.05 and 0.05 eV in PBEsol. Its other charges were started only there, and on another site its levels may differ.", "N₂ and O₂ are taken as no richer than at 1000 K and 1 bar, and all else is at 0 K.", "Each charge's spin was chosen in PBEsol, at a k-point that splits degenerate levels, so a higher one may be the true one. Only the nearest neighbours are listed, so longer bonds may be left out. HSE06 often makes so wide a gap too narrow, by a few tenths of an eV or, in the widest, by over 2 eV, so levels may lie further from one edge or both than is given, and one just inside the true gap may be missed. The edges' error also passes into the formation energies of charged states, and of those with a shallow or localised carrier.", "The remaining notes are on the crystal's structure and ground state.", "The gap of an oxide of Zn, Cd, In or tetravalent Sn in r²SCAN is often half the real one."], "caution": "Some of these results are doubtful; see the notes after them.", "values": {"host_band_gap_eV": 3.2, "stable_charges": [0, -1], "further_charges_may_be_stable": true, "transition_levels": [{"charges": "0/-1", "above_valence_band_eV": 2.0, "below_conduction_band_eV": 1.2}], "formation_energy_with_fermi_level_at_valence_band_top_eV": {"0": 2.64, "-1": 4.64}, "formation_energy_with_fermi_level_in_mid_gap_eV": 2.64, "growth_for_these_energies": {"favours_the_defect": "most", "chemical_potentials_from_elements_at_0_K_eV": {"N": -1.03, "O": -3.27}, "in_equilibrium_with": ["the phases into which the crystal would decompose, in its place", "N₂ gas at 1000 K and 1 bar", "elemental Zn", "solid MgO from the Materials Project"]}, "unpaired_electrons": {"0": 1, "-1": 0}, "capture_of_a_carrier": {"charge_before": -1, "captures": "hole", "zero_phonon_line_eV": 2.0, "relaxation_energy_eV": 0.59, "mean_phonon_energy_meV": 49, "huang_rhys_factor": 12.0, "classical_barrier_to_nonradiative_capture_eV": 0.85, "emission_peak_if_radiative_eV": 1.41, "emission_width_at_300_K_eV": 0.47}}, "structure": {"cell": {"a": 6.486, "b": 5.617, "c": 5.187}, "sites": [["Mg", "2a", 0, 0.1659, 0], ["Zn", "2a", 0, 0.8307, 0.4997], ["Zn", "4b", 0.2499, 0.3342, 0.5], ["O", "2a", 0, 0.1657, 0.6195], ["O", "2a", 0, 0.8339, 0.1175], ["O", "4b", 0.2487, 0.3326, 0.1178]], "relaxed_in": "r²SCAN", "starting_structure": "a calculated one from the Alexandria database"}, "ground_state": {"method": "r²SCAN", "program": "our DFT code", "energy_above_hull_meV_per_atom": 24, "magnetic_order": "none"}, "notes_on_the_results": {"notes": ["Aligned by the mean electrostatic potential, HSE06's valence-band top lies 0.92 eV below r²SCAN's, and its conduction-band bottom 0.34 eV above r²SCAN's, whose gap is 1.95 eV with the supercell's settings. Unless it is said below, a deep level stays put while those edges move, so its depth changes by that edge's shift.", "It isn't clear whether one of its orbitals shifts with a band edge from r²SCAN to HSE06, which leaves its donor level (between 2.30 and 3.20 eV below the conduction-band bottom) unsettled.", "At a charge of −1, it has 3 Zn at 1.90 Å and 1 Mg at 1.99 Å, where O had 1 Mg at 1.97 Å and 3 Zn at 1.98 Å. At a charge of 0, with one unpaired electron and 64% of the atoms' spin on one N, it has 3 Zn at 1.95 Å and 1 Mg at 2.11 Å, where O had 1 Mg at 1.97 Å and 3 Zn at 1.98 Å. At a charge of +1, with two unpaired electrons and 42% of the atoms' spin on one N, it has 3 Zn at 1.97 Å and 1 Mg at 2.16 Å, where O had 1 Mg at 1.97 Å and 3 Zn at 1.98 Å.", "These energies put the crystal 24 meV per atom above its competing phases of other formulas, which is within the functional's error, so it is taken as level with them, which narrows the chemical potentials' range or fixes them.", "At a charge of −1 the defect can capture a hole from the valence-band top, which frees 2.00 eV. The atoms then move, by 1.8 amu^½ Å in mass-weighted distance, and give 0.59 eV to phonons, so the emission peaks at 1.41 eV. Of that relaxation, 0.26 eV is the correction for the cell's size, mostly for the ions' polarisation beyond it. The motion and its forces are only those within the cell. By the forces that set off that motion, the phonons' mean energy is 49 meV, and so the Huang–Rhys factor is 12. That makes the band 0.40 eV wide at half its height in the cold, and 0.47 eV at 300 K. The two states' parabolas cross 0.85 eV up, which is the classical barrier to capture without light. Any error in HSE06's gap passes into these energies. Stiff modes rule the phonons' mean energy, so the Huang–Rhys factor is a lower bound. In our tests in GaN, this method's emission peaks were 0.15 to 0.9 eV too low.", "The energy at a charge of +1 turns on whether one of its orbitals shifts with a band edge from r²SCAN to HSE06, so neither that nor its levels are settled. Whether a charge more positive than 0 is stable isn't known, since that turns on an energy that this method can't give.", "These numbers aren't settled, and are only for information. With the Fermi level at the valence-band top, the formation energy came out at 1.74 eV at a charge of +1. Counted from the valence-band top, the runs put the level (+1/0) at 0.90 eV."]}, "run_times": {"this_property": ["Our DFT code, r²SCAN single point (16 atoms, 48 k-points): 11 s on 4 vCPUs (AMD EPYC).", "Our DFT code, HSE06 single point with band energies (16 atoms, 54 k-points, bands at 1 k-point): 48 s on 16 vCPUs (AMD EPYC).", "Our DFT code, r²SCAN single point with band energies (16 atoms, 108 k-points, bands at 4 k-points): 14 s on 4 vCPUs (AMD EPYC).", "Our DFT code, r²SCAN DFPT Γ-point phonons, permittivity and Born charges with their ground state (16 atoms, 96 k-points, further k-points of its own for the field's response): 77 s on 16 vCPUs (AMD EPYC).", "pydefect, finite-size charge corrections, 10 runs: 2 to 3 s each on 4 vCPUs (AMD EPYC), summing to 24 s.", "Its runs, timed or not, include those on the perfect crystal, and any on an element, but not those behind its hull of competing phases."]}}